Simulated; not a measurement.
{"material": "amorphous AlN", "defect": "Au in place of Al", "method": "These results are calculated by density functional theory, in the hybrid HSE06 unless a key names another functional. The film is modelled by 6 periodic cells, with no surface, which were chosen from 12 for a low energy and a wide gap. First the learned potential PET-MAD-S 1.6 quenched them from the melt at about 100 K/ps, with springs to keep hot anions from pairing. r²SCAN then aged each by keeping whichever of over 100 local disturbances lowered it, and r²SCAN+rVV10 relaxed it to zero stress. Plain r²SCAN then relaxed its atoms once more. Each site is a random Al atom of a cell. The film only relaxes about the defect, and isn't melted or annealed with it, so an impurity that was there during growth may be bonded otherwise. Our plane-wave PAW DFT code relaxed each charge at fixed volume and spin, first in r²SCAN (500 eV) from distorted starts and from the neighbouring charges' structures, and then in HSE06 (450 eV) from the best of those, at the k-point (¼, ¼, ¼), with Γ too for the band edges. Spin–orbit coupling and zero-point motion are left out. Charged cells have Kumagai and Oba's correction, and vertical levels that of Gake et al., both in our own code, with the film's dielectric constants from perturbation theory in r²SCAN, at Γ in one to three of its cells.", "known_error": "In our tests, mostly on vacancies, H and main-group guests in oxides and nitrides, a site's thermodynamic level in HSE06 moved by 0.05 eV in VASP at the same structures (root mean square), by 0.2 in a cell four times as large, and by 0.2 with 60% more starts, which moved a mean of six sites by 0.1. Most hardly moved, and a few by 1 eV or more. Those starts moved HSE06's vertical levels by 0.4 eV, and formation energies in both HSE06 and r²SCAN by 0.2, apart from two sites in Si₃N₄. Where we compared them, HSE06's gaps of such cells lay from about 1.5 eV under measured ones (SiO₂ and AlN) to about 1 over (Nb₂O₅), so whether a level near an edge is in a real film's gap isn't settled.", "check_against_measurements": "We found no measured level of an identified defect in an amorphous nitride. In HSE06, eleven vertical levels in amorphous oxides were 0.9 eV from measured absorption, photoemission and detrapping energies (root mean square), which misses our bar of 0.6, though an absorption also has the attraction that these leave out. The error in a change was 1.2 eV, against 2.1 for predicting none. HSE06's thermodynamic levels in two silicate glasses failed against redox potentials in melts: under 80% of pairs were in order, and changes were worse than predicting none. A melt compensates each charge and these cells don't, and the errors follow the defect's charge, by about 1 eV for each unit.", "definitions": "A level is the Fermi level at which two relaxed charges are equal in energy, whatever barrier lies between them. A vertical level keeps the atoms of its first charge, and has no attraction between electron and hole. Each method's edges are its own highest filled and lowest empty levels of the same cell with nothing added. They can be tail states, and they and the film's own traps can lie on the miscoordinated atoms that a fast quench leaves. U is the level at which a charge gains an electron less that at which it loses one. It is given only at sites where every carrier is on or beside the defect, and the spin on the Au changes in both steps with no bond between anions made or broken, so its mean needn't be the difference of the mean levels. A carrier counts as spread if under about half of it lies in a sphere of 15 atoms' volume. So small a cell can't hold a shallow, hydrogen-like state. A state with no unpaired electron is spin-restricted. Each method has its own state of each charge, which is the lowest that it found, except that one with a spread carrier has to be 0.7 eV lower to count, and one with a carrier trapped elsewhere 0.5 eV. Charges that weren't tried can be lower, as the film itself can trap further carriers. A bond is any contact within 0.45 Å of the covalent radii's sum that no third atom bridges at over 80°. Formation energies have the Fermi level at the method's own valence edge, and exchange atoms with fcc Au and fcc Al. They leave out what the glass itself gained, where undoing the defect shows a gain. If the Au held all the change, its formal valence would be the charge plus 3. An atom's spin or share is that in its Voronoi cell.", "charges_tried": ["+1", "0", "−1", "−2"], "site": "1 of 6", "place_angstrom": [4.79, 7.89, 2.25], "bonds_of_the_Al_that_was_there_in_r2scan": "N at 1.82, N at 1.86, N at 1.89, N at 1.90 Å", "the_host_cells_atoms_by_number_of_bonds_in_r2scan": {"Al": {"3": 3, "4": 49, "5": 2}, "N": {"3": 2, "4": 51, "5": 1}}, "structure_before_relaxing_made_from_the_r2scan_host": {"lattice_angstrom": [[10.972, -0.127, -0.09], [-0.129, 10.337, -0.141], [-0.092, -0.14, 10.443]], "positions_angstrom": {"Al1": [5.47, 5.63, 4.34], "Al2": [7.01, 1.34, 4.86], "Al3": [6.74, 2.03, 1.72], "Al4": [10.19, 6.32, 4.29], "Al5": [3.84, 8.6, 9.27], "Al6": [10.75, 4.83, 9.37], "Al7": [0.8, 8.57, 9.4], "Al8": [9.38, 4.44, 1.67], "Al9": [1.65, 6.93, 5.14], "Al10": [2.84, 5.23, 2.66], "Al11": [7.05, 6.81, 0.55], "Al12": [7.99, 4.62, 7.83], "Al13": [0.64, 9.15, 3.95], "Al14": [5.4, 4.92, 1.94], "Al15": [9.89, 7.21, 7.39], "Al16": [7.62, 1.52, 7.86], "Al17": [5.3, 0.27, 7.46], "Al18": [8.82, 9.22, 3.79], "Al19": [3.38, 9.88, 4.87], "Al20": [5.1, 5.78, 8.97], "Al21": [0.51, 3.76, 3.93], "Al22": [2.85, 6.71, 0.05], "Al23": [0.71, 2.56, 0.64], "Al24": [5.67, 0.58, 10.02], "Al25": [2.01, 1.23, 3.03], "Al26": [10.78, 9.93, 0.9], "Al27": [3.81, 2.55, 0.87], "Al28": [4.61, 7.52, 6.63], "Al29": [10.83, 4.55, 6.49], "Al30": [7.0, 8.49, 8.48], "Al31": [8.34, 4.03, 4.35], "Al32": [1.98, 2.13, 6.27], "Al33": [9.34, 7.15, -0.18], "Al34": [5.08, 0.34, 2.57], "Al35": [6.36, 3.67, 9.68], "Al36": [7.57, 9.3, 1.2], "Al37": [2.52, 3.76, 8.76], "Al38": [2.58, 9.75, 1.14], "Al39": [0.64, 7.19, 1.79], "Al40": [4.37, 2.76, 3.86], "Al41": [7.81, 6.54, 2.83], "Al42": [3.14, 4.66, 5.68], "Al43": [10.6, 0.41, 8.47], "Al44": [9.1, 2.41, 10.29], "Al45": [0.74, 9.64, 6.51], "Al46": [8.67, 9.6, 6.28], "Al47": [2.26, 6.15, 7.94], "Al48": [7.73, 6.75, 5.73], "Al49": [2.4, 0.83, 9.16], "Al50": [5.85, 8.85, 4.79], "Al51": [9.99, 1.54, 5.62], "Al52": [9.47, 1.6, 2.7], "Al53": [5.18, 3.38, 6.76], "N54": [8.71, 6.1, 1.23], "N55": [3.77, 8.3, 0.71], "N56": [3.51, 0.99, 1.84], "N57": [4.13, 0.13, 9.01], "N58": [1.88, 8.89, 5.3], "N59": [8.19, 7.98, 7.05], "N60": [5.94, 7.04, 5.39], "N61": [6.19, 1.79, 6.59], "N62": [10.28, 0.98, 10.23], "N63": [6.8, 0.02, 8.61], "N64": [6.06, 4.54, 7.99], "N65": [1.33, 0.89, 7.56], "N66": [0.32, 3.02, 5.7], "N67": [9.24, 0.91, 7.22], "N68": [8.5, 4.9, 6.07], "N69": [7.76, 8.08, 10.09], "N70": [6.0, 5.39, 0.2], "N71": [1.4, 10.07, 10.19], "N72": [8.68, 7.36, 4.2], "N73": [1.93, 4.93, 4.28], "N74": [0.96, 4.72, 8.14], "N75": [0.52, 7.38, 3.55], "N76": [1.17, 9.91, 2.4], "N77": [2.24, 7.64, 8.94], "N78": [10.5, 3.85, 0.26], "N79": [7.4, 9.87, 4.85], "N80": [2.93, 1.44, 4.68], "N81": [0.0, 6.48, 6.11], "N82": [4.41, 6.22, 2.89], "N83": [2.27, 2.5, 10.09], "N84": [6.92, 4.95, 3.31], "N85": [10.84, 8.04, 0.34], "N86": [8.68, 2.14, 4.41], "N87": [3.38, 5.31, 9.24], "N88": [8.44, 2.71, 1.56], "N89": [4.63, 9.35, 6.15], "N90": [3.94, 3.73, 2.26], "N91": [9.92, 4.64, 3.47], "N92": [5.26, 7.59, 8.43], "N93": [9.4, 5.9, 8.72], "N94": [4.79, 4.11, 5.09], "N95": [5.9, 1.79, 3.42], "N96": [3.23, 3.27, 7.09], "N97": [8.01, 3.02, 8.94], "N98": [3.1, 6.41, 6.32], "N99": [10.26, 9.9, 5.0], "N100": [9.12, 10.03, 2.12], "N101": [0.51, 2.34, 2.6], "N102": [4.54, 9.26, 3.49], "N103": [6.39, 0.22, 1.23], "N104": [1.79, 5.93, 1.28], "N105": [6.67, 7.82, 2.07], "N106": [5.6, 2.51, 0.18], "N107": [10.71, 8.84, 7.85], "Au108": [4.79, 7.89, 2.25]}}, "gap_in_hse06_ev": 3.72, "gap_in_r2scan_ev": 2.96, "levels": [{"charges": "+1/0", "above_valence_edge_in_hse06_ev": 0.67, "below_conduction_edge_in_hse06_ev": 3.05, "above_valence_edge_in_r2scan_ev": 0.36}, {"charges": "0/−1", "above_valence_edge_in_hse06_ev": 1.87, "below_conduction_edge_in_hse06_ev": 1.85, "above_valence_edge_in_r2scan_ev": 1.21}, {"charges": "−1/−2", "above_valence_edge_in_hse06_ev": 2.01, "below_conduction_edge_in_hse06_ev": 1.72, "above_valence_edge_in_r2scan_ev": 1.46}], "vertical_levels": [{"from_charge": "+1", "to_charge": "0", "above_valence_edge_in_hse06_ev": 1.48, "below_conduction_edge_in_hse06_ev": 2.25}, {"from_charge": "0", "to_charge": "+1", "above_valence_edge_in_hse06_ev": -0.14, "below_conduction_edge_in_hse06_ev": 3.86, "notes_on_hse06": ["Here it lies within the valence band."]}, {"from_charge": "0", "to_charge": "−1", "above_valence_edge_in_hse06_ev": 3.39, "below_conduction_edge_in_hse06_ev": 0.33}, {"from_charge": "−1", "to_charge": "0", "above_valence_edge_in_hse06_ev": 0.93, "below_conduction_edge_in_hse06_ev": 2.8}, {"from_charge": "−1", "to_charge": "−2", "above_valence_edge_in_hse06_ev": 3.27, "below_conduction_edge_in_hse06_ev": 0.46}, {"from_charge": "−2", "to_charge": "−1", "above_valence_edge_in_hse06_ev": 1.24, "below_conduction_edge_in_hse06_ev": 2.49}], "u_by_charge_in_hse06_ev": {"0": 1.2, "−1": 0.14}, "states_in_hse06": [{"charge": "+1", "unpaired_electrons": 1, "carriers": "on or beside the defect", "lowest_of_the_charges_tried_at_fermi_levels": "below 0.67 eV", "formation_energy_in_r2scan_ev": 7.99, "correction_included_in_hse06_ev": 0.42, "bonds_of_the_added_Au": "N at 1.99, N at 2.01, N at 2.05, N at 2.24 Å", "atoms_with_most_spin": [{"atom": "N102", "spin": 0.45, "from_the_added_atom_angstrom": 2.2, "bonds": "Al at 1.81, Al at 1.86, Al at 1.91, Au at 2.24 Å"}, {"atom": "Au108", "spin": 0.18}, {"atom": "N82", "spin": 0.12, "from_the_added_atom_angstrom": 2.0, "bonds": "Al at 1.90, Al at 1.95, Al at 1.98, Au at 2.05 Å"}], "other_minima": [{"uncorrected_energy_over_this_in_hse06_ev": 0.09, "unpaired_electrons": 1, "carriers": "some trapped elsewhere in the film"}, {"uncorrected_energy_over_this_in_hse06_ev": 0.41, "unpaired_electrons": 3, "carriers": "some trapped elsewhere in the film"}, {"uncorrected_energy_over_this_in_hse06_ev": 0.53, "unpaired_electrons": 3, "carriers": "some away from the defect"}, {"uncorrected_energy_over_this_in_hse06_ev": 0.88, "unpaired_electrons": 3, "carriers": "some trapped elsewhere in the film"}], "unpaired_electrons_tried_in_either_method": [1, 3], "starts": {"HSE06": 6, "r²SCAN": 24}, "largest_force_ev_per_angstrom": 0.011, "relaxed_positions_of_atoms_that_moved_over_0.15_angstrom": {"Al22": [2.71, 6.69, -0.04], "Al38": [2.45, 9.83, 1.12], "Al41": [7.98, 6.44, 2.9], "N55": [3.42, 8.32, 0.64], "N82": [4.47, 6.21, 2.73], "N103": [6.29, 0.08, 1.24], "N105": [6.93, 7.8, 2.23], "Au108": [4.97, 7.99, 1.85]}}, {"charge": "0", "unpaired_electrons": 0, "carriers": "on or beside the defect", "lowest_of_the_charges_tried_at_fermi_levels": "above 0.67 eV and below 1.87 eV", "formation_energy_in_r2scan_ev": 8.34, "bonds_of_the_added_Au": "N at 1.97, N at 2.03, N at 2.06, N at 2.20 Å", "other_minima": [{"uncorrected_energy_over_this_in_hse06_ev": 0.23, "unpaired_electrons": 0}, {"uncorrected_energy_over_this_in_hse06_ev": 0.42, "unpaired_electrons": 2}], "unpaired_electrons_tried_in_either_method": [0, 2], "starts": {"HSE06": 3, "r²SCAN": 15}, "largest_force_ev_per_angstrom": 0.008, "relaxed_positions_of_atoms_that_moved_over_0.15_angstrom": {"Al1": [5.6, 5.53, 4.51], "Al5": [3.83, 8.72, 9.08], "Al6": [10.65, 4.76, 9.29], "Al10": [2.89, 5.15, 2.79], "Al11": [7.05, 6.91, 0.7], "Al18": [8.38, 8.94, 3.45], "Al22": [2.88, 6.87, -0.14], "Al36": [7.61, 9.38, 1.07], "Al38": [2.52, 9.93, 0.98], "Al39": [0.95, 7.64, 1.88], "Al41": [7.94, 6.44, 2.88], "Al46": [8.74, 9.58, 6.11], "N55": [3.6, 8.57, 0.45], "N70": [5.94, 5.5, 0.29], "N71": [1.3, 10.2, 10.1], "N76": [1.16, 9.77, 2.33], "N77": [2.22, 7.72, 8.76], "N82": [4.42, 6.09, 3.25], "N104": [2.29, 6.38, 1.49], "N105": [7.1, 8.0, 2.28], "Au108": [3.87, 7.7, 2.27]}}, {"charge": "−1", "unpaired_electrons": 1, "carriers": "on or beside the defect", "lowest_of_the_charges_tried_at_fermi_levels": "above 1.87 eV and below 2.01 eV", "formation_energy_in_r2scan_ev": 9.55, "correction_included_in_hse06_ev": -0.06, "bonds_of_the_added_Au": "N at 2.03, N at 2.11, N at 2.21, N at 2.35, Al at 2.51 Å", "atoms_with_most_spin": [{"atom": "N82", "spin": 0.36, "from_the_added_atom_angstrom": 2.2, "bonds": "Al at 1.87, Al at 1.88, Al at 1.88, Au at 2.21 Å"}, {"atom": "Au108", "spin": 0.34}], "other_minima": [{"uncorrected_energy_over_this_in_hse06_ev": 0.17, "unpaired_electrons": 1}], "unpaired_electrons_tried_in_either_method": [1], "starts": {"HSE06": 2, "r²SCAN": 16}, "largest_force_ev_per_angstrom": 0.026, "relaxed_positions_of_atoms_that_moved_over_0.15_angstrom": {"Al18": [8.41, 8.99, 3.52], "Al36": [7.67, 9.4, 1.08], "Al41": [8.0, 6.42, 2.88], "Al46": [8.73, 9.58, 6.14], "N55": [3.54, 8.32, 0.57], "N102": [4.51, 9.4, 3.6], "N105": [7.17, 8.0, 2.31], "Au108": [5.12, 7.99, 1.81]}}, {"charge": "−2", "unpaired_electrons": 0, "carriers": "on or beside the defect", "lowest_of_the_charges_tried_at_fermi_levels": "above 2.01 eV", "formation_energy_in_r2scan_ev": 11.01, "correction_included_in_hse06_ev": 0.09, "bonds_of_the_added_Au": "N at 1.98, N at 1.98, N at 2.35, Al at 2.46 Å", "other_minima": [{"uncorrected_energy_over_this_in_hse06_ev": 0.16, "unpaired_electrons": 0}], "unpaired_electrons_tried_in_either_method": [0, 2], "starts": {"HSE06": 2, "r²SCAN": 16}, "largest_force_ev_per_angstrom": 0.037, "relaxed_positions_of_atoms_that_moved_over_0.15_angstrom": {"Al5": [3.75, 8.68, 9.05], "Al6": [10.91, 4.94, 9.58], "Al8": [9.57, 4.33, 1.74], "Al11": [6.47, 7.24, 0.73], "Al18": [8.4, 8.96, 3.51], "Al22": [2.77, 6.83, -0.01], "Al33": [9.18, 7.12, -0.14], "Al36": [7.68, 9.43, 1.1], "Al38": [2.48, 9.87, 1.08], "Al39": [0.22, 7.0, 1.74], "Al41": [8.05, 6.45, 2.77], "Al46": [8.75, 9.56, 6.14], "N54": [9.32, 6.12, 1.42], "N55": [3.57, 8.58, 0.4], "N69": [7.59, 8.05, 10.11], "N70": [6.15, 5.46, 0.29], "N77": [2.14, 7.68, 8.8], "N82": [4.4, 6.04, 3.13], "N85": [10.71, 8.11, 0.27], "N104": [1.61, 5.95, 1.12], "N105": [7.2, 8.02, 2.27], "Au108": [4.37, 7.63, 1.94]}}]}